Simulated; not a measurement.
{"formula": "SrHfBr6", "space_group": "C2/m", "property": "relaxed structure and formation energy", "method": {"name": "r²SCAN+rVV10", "program": "dft", "known_error": "On layered crystals in our tests, it missed measured formation enthalpies by 0.08 eV per atom and volumes by 1.9% on average. Its competing phases and elements may have used any of our builds. Put on one zero, their energies agreed within 0.13 meV per atom in nine of ten, but about one magnetic run in fifty ended in another state."}, "notes": ["The values with spin–orbit coupling rest on a further run, with no atom moved. All the others leave it out.", "The hull is built from a list of measured and predicted phases of these elements, in the same method. Most of those were relaxed by a learned potential and then loosely by DFT, which in a few left the potential's cell as it was.", "In our tests the cohesive energies of 22 transition metals missed by 0.4 eV per atom on average, and a compound carries its elements' errors in proportion.", "A label such as Br1 counts that element's sites, in the structure's order.", "The formation energy is relative to fcc Sr (ferromagnetic in r²SCAN+rVV10, unlike the real metal; the moments lower that metal by about 8 meV per Sr atom), hcp Hf and solid Br₂.", "Our list of phases has no other structure of this formula, so none was compared.", "The gap of a halide in r²SCAN+rVV10 is typically 25 to 35% too narrow, by our tests.", "With spin–orbit coupling a gap in r²SCAN+rVV10 is usually too narrow, so it needn't be nearer the real one than the gap without."], "values": {"formation_energy_eV_per_atom": -1.853, "energy_above_hull_meV_per_atom": 37, "cohesive_energy_eV_per_atom": 4.04, "band_gap_eV": 3.38, "gap_is_direct": false, "least_direct_gap_eV": 3.48, "density_g_per_cm3": 4.61, "volume_Å3_per_atom": 33.54, "magnetic_order": "none", "formation_energy_with_spin_orbit_eV_per_atom": -1.849, "band_gap_with_spin_orbit_eV": 3.23, "least_direct_gap_with_spin_orbit_eV": 3.42, "dimensions_of_bonding": 2, "is_polar": false, "nearest_neighbours_Å": {"Hf–Br": 2.59, "Sr–Br": 3.02}, "neighbours": {"Sr": "6 Br (2 at 3.02 and 4 at 3.04 Å) [SrBr₆ octahedron, angles 76 to 104°]", "Hf": "6 Br (2 at 2.59 and 4 at 2.62 Å) [HfBr₆ octahedron]", "Br1": "1 Hf at 2.59 Å and 1 Sr at 3.02 Å", "Br2": "1 Hf at 2.62 Å and 1 Sr at 3.04 Å"}, "lowest_mixture_of_other_formulas": [{"formula": "HfBr4", "space_group": "P2/c", "share_of_atoms": 0.625, "formation_energy_eV_per_atom": -1.57, "structure_is_by_analogy": true}, {"formula": "SrBr2", "space_group": "P4/n", "share_of_atoms": 0.375, "formation_energy_eV_per_atom": -2.424, "structure_is_from": "the Materials Project"}], "energy_above_that_mixture_meV_per_atom": 37}, "structure": {"cell": {"a": 7.134, "b": 11.394, "c": 6.875, "beta": 106.19}, "sites": [["Sr", "2a", 0, 0, 0], ["Hf", "2d", 0, 0.5, 0.5], ["Br", "4i", 0.2482, 0, 0.7086], ["Br", "8j", 0.1999, 0.3357, 0.7345]], "relaxed_in": "r²SCAN+rVV10", "before_relaxation": {"source": "a calculated one from the Alexandria database", "space_group": "C2/m", "cell": {"a": 7.173, "b": 12.844, "c": 7.045, "beta": 106.32}, "sites": [["Sr", "2a", 0, 0, 0], ["Hf", "2d", 0, 0.5, 0.5], ["Br", "4i", 0.26, 0, 0.7184], ["Br", "8j", 0.2082, 0.3536, 0.7246]]}}, "notes_on_the_results": {"notes": ["DFT reaches this structure both by itself and after a learned potential has taken the relaxation's first steps. No distortion of lower symmetry was looked for, except any that an order of spins or orbitals brings, so the crystal may be unstable against one.", "Through its 6 Br, Sr shares edges with 2 Hf, and corners with 2 Hf. Through its 6 Br, Hf shares edges with 2 Sr, and corners with 2 Sr.", "The strongest bonds, judged by their lengths, form layers, and the shortest contact between those is Br–Br at 3.85 Å.", "No moments survive from a start with parallel spins.", "The band gap is indirect, from Γ to the zone-boundary point k = (0, 1, 0). The least direct gap lies at a point near k = (0.33, 1, −0.33). Here k is in the reciprocal axes of the conventional cell."]}, "run_times": {"relaxation_and_ground_state": ["The learned potential PET-MAD, first guess at the structure, which DFT may not use (8 atoms): 12 s on 4 vCPUs (AMD EPYC).", "r²SCAN+rVV10 single point, 3 runs (8 atoms): from 8 s (3×3×3 k-mesh) to 23 s (30 k-points, spin-polarised) on 4 vCPUs (Intel Xeon), summing to 53 s.", "r²SCAN+rVV10 relaxation, 3 runs (8 atoms): from 14 s (3×3×3 k-mesh, 2 steps) to 27 s (30 k-points, 6 steps) on 4 vCPUs (Intel Xeon), summing to 67 s.", "r²SCAN+rVV10 relaxation (8 atoms, 160 k-points, 4 steps): 16 s on 16 vCPUs (Intel Xeon).", "r²SCAN+rVV10 single point with band energies (8 atoms, 32 k-points, bands at 64 k-points): 7 s on 16 vCPUs (Intel Xeon).", "r²SCAN+rVV10 single point with band energies (8 atoms, 32 k-points, bands at 43 k-points): 22 s on 4 vCPUs (Intel Xeon).", "r²SCAN+rVV10+SOC single point with band energies, 2 runs (8 atoms, 3×3×3 k-mesh): 10 s (bands at 11 k-points) and 12 s (with a search for the band edges over many further k-points) on 16 vCPUs (Intel Xeon).", "Together these used 22 vCPU-minutes."]}}